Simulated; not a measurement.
{"formula": "NbVO5", "space_group": "Pnma", "property": "lattice thermal conductivity", "of": {"temperature_K": 300}, "method": {"name": "harmonic phonons by finite displacements in r²SCAN", "program": "Our DFT code for the forces and phonopy 4.13 for the interpolation, with our own scripts for the force constants and sums", "known_error": "In our tests of r²SCAN, 11 of 136 crystals with a measured structure had an imaginary mode, and in 7 crystals whose lowest mode was at 20i to 73i cm⁻¹, VASP's lay within 9 cm⁻¹ of it."}, "notes": ["The remaining notes are on the crystal's structure and ground state.", "In our tests on thirteen oxides of pentavalent V, the gap in r²SCAN was from 13% narrower than the measured one to 30% wider, and more often wider."], "caution": "Some of these results are doubtful; see the notes after them.", "structure": {"cell": {"a": 11.901, "b": 5.557, "c": 6.983}, "sites": [["Nb", "4c", 0.0588, 0.25, 0.1564], ["V", "4c", 0.346, 0.25, 0.9704], ["O", "4a", 0, 0, 0], ["O", "4c", 0.2045, 0.25, 0.0285], ["O", "4c", 0.4235, 0.25, 0.1773], ["O", "8d", 0.1237, 0.5012, 0.3425]], "relaxed_in": "r²SCAN", "starting_structure": "a calculated one from the Materials Cloud three-dimensional crystals database, as copied in the data set Massive Atomic Diversity"}, "values": {"conductivity_W_per_m_K": null}, "ground_state": {"method": "r²SCAN", "program": "our DFT code", "energy_above_hull_meV_per_atom": 0, "magnetic_order": "none"}, "notes_on_the_results": {"notes": ["No conductivity was calculated, since the Boltzmann equation needs every phonon to be real.", "There are imaginary modes at 4 of the 8 wavevectors that were calculated. The lowest calculated mode is 38i cm⁻¹ at Γ. It has 53% of its kinetic energy on O and 41% on Nb. O moves furthest. So the crystal would distort at 0 K, unless zero-point motion prevents it. Heat can make such a structure stable, which harmonic phonons can't show."]}, "run_times": {"this_property": ["Our DFT code, r²SCAN single point (28 atoms, 64 k-points): 29 s on 4 vCPUs (AMD EPYC).", "Our DFT code, r²SCAN single point, 112 runs: from 18 s (28 atoms, 64 k-points) to 51 s (56 atoms, 32 k-points) on 16 vCPUs (AMD EPYC), summing to 71 min.", "Our DFT code, r²SCAN DFPT permittivity and Born charges with their ground state (28 atoms, 36 k-points, further k-points of its own for the field's response): 4.5 min on 4 vCPUs (AMD EPYC 7R43).", "phonopy, phonon spectrum and thermal properties from given force constants (28 atoms): 13 s on 4 vCPUs (Intel Xeon).", "phonopy, phonon density of states from given force constants (28 atoms): 2 s on 4 vCPUs (Intel Xeon).", "Together these used 19 vCPU-hours."]}}